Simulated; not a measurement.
{"formula": "Sr3WO6", "space_group": "P2_1/c", "property": "point defect", "of": {"defect": "Sr vacancy", "site": ["Sr", "2a", 0, 0, 0]}, "method": {"name": "r²SCAN supercell at one k-point, searched from several starting structures in PBEsol, corrected for its size, and set against HSE06's band edges", "program": "VASP 6.6.1, with our DFT code for the band edges and the permittivity, and pydefect 0.10.1 for the correction"}, "notes": ["The band edges are HSE06's, by our DFT code, 4.5 eV apart. Aligned by the mean electrostatic potential, HSE06's valence-band top lies 0.74 eV below r²SCAN's, and its conduction-band bottom 0.38 eV above r²SCAN's, whose gap is 3.41 eV with the supercell's settings. These values leave out spin–orbit coupling, which narrows the ground state's gap by 0.05 eV. Unless it is said below, a deep level stays put while those edges move, so its depth changes by that edge's shift.", "Only the nearest neighbours are listed, so longer bonds may be left out.", "The remaining notes are on the crystal's structure and ground state.", "In a wide-gap oxide of Ti, V, Nb, Ta, Mo or W, the gap in r²SCAN is typically 0 to 15% below the measured edge of absorption, by our tests."], "caution": "Some of these results are doubtful; see the notes after them.", "values": {"stable_charges": null, "transition_levels": null, "formation_energy_with_fermi_level_at_valence_band_top_eV": null, "formation_energy_with_fermi_level_in_mid_gap_eV": null}, "structure": {"cell": {"a": 5.821, "b": 6.07, "c": 10.18, "beta": 124.89}, "sites": [["Sr", "2a", 0, 0, 0], ["Sr", "4e", 0.2314, 0.0519, 0.7454], ["W", "2d", 0.5, 0, 0.5], ["O", "4e", 0.1858, 0.1731, 0.4552], ["O", "4e", 0.2697, 0.7371, 0.4355], ["O", "4e", 0.385, 0.0467, 0.2828]], "relaxed_in": "r²SCAN", "starting_structure": "a calculated one from the Materials Project"}, "ground_state": {"method": "r²SCAN", "program": "our DFT code", "energy_above_hull_meV_per_atom": 6, "magnetic_order": "none"}, "notes_on_the_results": {"notes": ["Charges from +4 to −2 were calculated, in a supercell of 80 atoms whose images lie 11.6 Å apart. There, at one mean-value k-point, away from Γ, VASP relaxed 51 defect structures with PBEsol, and then, with r²SCAN, the best at each charge that the defect held. A relaxation stops, often at its first step in the second functional, once it is predicted to gain under 4 meV more in the first or 8 meV in the second, and that gain is counted. One that runs out of steps may have up to 50 meV left. The size correction (after Kumagai and Oba) uses a static permittivity of 18 to 25 by axis. Of two sites it is on the one that is lowest at a charge of −2, by 0.57 eV in PBEsol. Its other charges were started only there, and on another site its levels may differ.", "The defect's levels aren't settled, since at a charge of +4, +2 and +1 the whole cell rearranged. Started from the same rearrangement, the perfect supercell gains nothing that matters in PBEsol, so the rearrangement is the defect's own, and reaches too far for this cell.", "The study goes on without counting those runs of the defect, so none of the numbers below is settled. That leaves no calculated state at a charge of +2, though one there may be stable. It may lie far lower, so any formation energy below may be far too high, and any charge beyond those that were calculated is a guess. As the Fermi level rises through the gap, the defect's charge goes from +3 to −1, then −2. (+3/−1) isn't settled: at a charge of +2, a state that holds its electron may be missing. Whatever that state's energy, the charges +3 and +1 cross 1.17 eV above the valence-band top and 3.36 eV below the conduction-band bottom. (−1/−2) lies 1.40 eV above the valence-band top and 3.13 eV below the conduction-band bottom: its hole traps itself on a single O (one with 2 Sr and 1 W neighbours). That comes from the closed shell's own orbital, counted from the band edge, which avoids the self-interaction that spreads such a carrier. This level moves with that edge, so HSE06's shift is no part of its depth.", "At a charge of −2, its 6 nearest O (at first 2.42 to 2.48 Å away) move about 0.05 Å outwards. At a charge of +3, with one unpaired electron and 92% of the atoms' spin on three O, one O atom nearby moves 2.2 Å, into the empty site, and then has 2 O at 1.36 Å. At a charge of −1 the defect has the trapped hole. 67% of its orbital is on one O, with 24% on another O nearby. The first O's bond to W, of 1.88 Å, lengthens by 0.16 Å, and its 2 bonds to Sr, of 2.40 to 2.45 Å, lengthen by 0.05 Å. The O moves 0.42 Å relative to those neighbours.", "Formation energy, not settled: 0.95 eV with the Fermi level in mid-gap (−0.60 eV at the valence-band top and −3.58 eV at the conduction-band bottom), under the conditions of growth that favour the defect most, with a chemical potential, counted from the element at 0 K, of −5.01 eV for Sr, in equilibrium with O₂ gas at 1000 K and 1 bar and solid Sr₂WO₅ from our own calculations. Under the conditions that favour it least, it costs 3.07 eV more. Where the energy is below zero, the defect would form until it had moved the Fermi level.", "At a charge of −1 the defect can capture an electron from the conduction-band bottom, which frees 3.13 eV. Its luminescence isn't settled, since its levels aren't, so these numbers are only for information. The atoms then move, by 12.4 amu^½ Å in mass-weighted distance, and give 1.60 eV to phonons, so the emission peaks at 1.53 eV. Of that relaxation, 0.44 eV is the correction for the cell's size, mostly for the ions' polarisation beyond it. The motion and its forces are only those within the cell. By the forces that set off that motion, the phonons' mean energy is 48 meV, and so the Huang–Rhys factor is 34. That makes the band 0.65 eV wide at half its height in the cold, and 0.76 eV at 300 K. The two states' parabolas cross 0.36 eV up, which is the classical barrier to capture without light. Any error in HSE06's gap passes into these energies.", "At a charge of +4, +3, +2, +1 and 0 at least one starting structure didn't settle, or rearranged the whole cell, and is left out. At a charge of 0 or above, the vacancy's holes can bond the anions around it in many ways. So further starting structures brought those anions together, or moved one towards the empty site. The most promising new structures, if any, were also relaxed in r²SCAN, and count where it finds them clearly lower. A still lower one isn't ruled out.", "These further numbers aren't settled. A state at a charge of +4 isn't counted, since this method can't put a further, loosely held hole on the same footing as the trapped first one. States at a charge of +2 and +1 aren't counted, since the whole cell rearranged. If they are counted, then by r²SCAN's own states, at +4, +3, +2, +1, 0 and −2, without the trapped one, (+4/+3) lies 0.19 eV above the valence-band top, (+3/+1) lies 0.91 eV above the valence-band top, the metastable (+3/+2) lies 1.10 eV above the valence-band top, (+1/−2) lies 1.42 eV above the valence-band top and the uncounted state at a charge of +2 misses being stable by 0.19 eV.", "The remaining notes are on the crystal's structure and ground state.", "The crystal lies 6 meV per atom above another structure of this formula, one from the Materials Project in space group P1."], "on_the_method": {"known_error": "This sort of defect wasn't checked systematically, but donors' levels deeper than 0.1 eV were 0.4 eV from measured ones on average, and anion vacancies' 0.6 eV; formation energies were 0.5 eV off for Schottky and Frenkel pairs, nearly all in halides, and a like calculation of neutral oxygen vacancies was 0.8 eV off."}}, "run_times": {"this_property": ["Our DFT code, r²SCAN single point (20 atoms, 36 k-points): 14 s on 4 vCPUs (AMD EPYC).", "Our DFT code, HSE06 single point with band energies (20 atoms, 24 k-points, bands at 5 k-points): 94 s on 16 vCPUs (AMD EPYC).", "Our DFT code, r²SCAN single point with band energies (20 atoms, 64 k-points, bands at 4 k-points): 21 s on 4 vCPUs (AMD EPYC).", "Our DFT code, r²SCAN DFPT Γ-point phonons, permittivity and Born charges with their ground state (20 atoms, 36 k-points, further k-points of its own for the field's response): 51 s on 16 vCPUs (AMD EPYC).", "pydefect, finite-size charge corrections, 56 runs: 2 to 3 s each on 4 vCPUs, summing to 2.0 min.", "Its runs, timed or not, include those on the perfect crystal, and any on an element, but not those behind its hull of competing phases."]}}